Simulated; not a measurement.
{"formula": "CaCuSF", "space_group": "P4/nmm", "property": "Bader charges", "method": {"name": "r²SCAN, with Bader's analysis of the density", "program": "our DFT code", "known_error": "In our tests on over 100 crystals, our DFT code's and VASP's mean charges of an element differed by 0.01 e in the median, and by about 0.3 e at most, in perchlorates, where our DFT code's match a calculation with all the electrons."}, "notes": ["A Bader charge is not an oxidation state: in a salt it's usually smaller, and in an alloy it also counts how the atoms share the space.", "Our own script averages the atoms' charges, and gives any maximum of the density on a bond between two like atoms of a non-metal or metalloid to those atoms.", "The remaining notes are on the crystal's structure and ground state.", "r²SCAN puts Cu's and Ag's filled d levels too high, so such a compound's gap is typically 0.6 to 1.1 eV too narrow, and can close."], "values": {"mean_charges_e": {"Ca": 1.61, "Cu": 0.41, "S": -1.18, "F": -0.85}, "mean_basin_volumes_Å3": {"Ca": 11.9, "Cu": 12.3, "S": 23.3, "F": 12.5}}, "structure": {"origin_choice": 2, "cell": {"a": 3.784, "c": 8.382}, "sites": [["Ca", "2c", 0.25, 0.25, 0.3402], ["Cu", "2a", 0.75, 0.25, 0], ["S", "2c", 0.25, 0.25, 0.8247], ["F", "2b", 0.75, 0.25, 0.5]], "relaxed_in": "r²SCAN", "starting_structure": "a calculated one, made by putting other elements into a structure from the Materials Project or the Crystallography Open Database and relaxing it with the learned potential PET-OMat"}, "ground_state": {"method": "r²SCAN", "program": "our DFT code", "energy_above_hull_meV_per_atom": 3, "magnetic_order": "none"}, "run_times": {"this_property": ["Our DFT code, r²SCAN single point with Bader charges (8 atoms, 294 k-points): 9 s on 4 vCPUs (AMD EPYC)."]}}